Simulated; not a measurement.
{"film": "amorphous In–Ga–Zn oxide (In:Ga:Zn = 1:1:2)", "defect": "one H in an oxygen vacancy", "series": "Single H atoms in oxygen vacancies in amorphous In–Ga–Zn oxide (In:Ga:Zn = 1:1:2), from site to site", "method": "Plane-wave PAW DFT in our DFT code, at the one k-point (¼, ¼, ¼) and at the film's own fixed lattice. r²SCAN found the structures, with the middle of a smooth cutoff at 330 eV in the searches and then at 540 eV. HSE06, DD-PBE0 and HISS are single points at those structures, at 510 eV. DD-PBE0 has 1/ε∞ = 0.28 of exact exchange, by the film's calculated ε∞, and HISS is a double range-separated hybrid. An even number of electrons was relaxed without spin, and then tested for a lower magnetic state in r²SCAN, but in the hybrids only at saddles with a narrow gap. \"HSE06, relaxed\" is no single point, but has each structure converged again in HSE06. At each charge DFT relaxed starting structures about the site, and for a full shell that stayed there a learned potential proposed more. The lowest form at the site was taken, which needn't be the lowest in the cell. Where hops were searched, it then settled, step by step, into any lower minimum that it reaches with its electrons kept, either over less than 0.2 eV or, if that minimum is no hop away, by a way no higher than its lowest hop. Values are for the settled form unless they say otherwise. Only forms with the H on metal were searched, and a hydroxyl beside trapped electrons may lie lower. Further electrons count as the defect's if a metal within 4.2 Å of the H has a good share of them, so their trap may be a new bond beside it. Some starts at −1 moved metals or an O by 1 to 3 Å to make room for one, and how fast such a form arises is unknown. The learned potential followed up only the first round of those starts, and only where that gave a new or lower form. A formation energy has the Fermi level at the conduction edge, counts O from ½O₂ and H from ½H₂ at rest, and has Kumagai and Oba's correction for a charge's images. A level (q/q′) is the Fermi level at which those charges tie. Levels are counted from the same method's conduction edge in the perfect cell, with its atoms at rest, so a negative one is in the gap and a positive one in the band. That edge is at Γ, from a 2×2×2 mesh. Electrons that spread over more than a quarter of the atoms are the band's, and give no value. Atoms' shares and charges, lengths and harmonic wavenumbers are r²SCAN's. A free energy adds the ideal gas and three modes for each atom that comes or goes, and no other change in the film's vibrations or edges. To see whether the glass itself had relaxed, each full shell's form was undone, with any missing O put back in the best of up to 25 holes. A form one hop away wasn't, and may include such a gain. It's the end of one of the lowest few hops, and others may end lower. In, Ga and Zn count as bonded to O within 2.65, 2.35 and 2.5 Å, and to H within 2.45, 2.2 and 2.25. A bond to O is broken or made if it passes that by 0.15 Å on both sides. Coordinates are in Å from the O, the vacant site, the H or the middle of two H.", "film's_making": "The film is modelled by 8 cubic, periodic and stoichiometric cells of 162 atoms, with no surface and no hydrogen of their own. A learned potential cooled each from a melt, at 30 K/ps from 1,900 to 700 K, at no pressure. Most compositions were cooled more slowly, but those like this one then tend to crystallise. r²SCAN relaxed the cells to zero pressure, though a cube keeps a shear stress of about 1 GPa, and aged them: it put a vacancy (neutral, and +2) or a proton at each O, or a hydride beside each metal atom, relaxed, undid that and relaxed again, and kept any form that was over 0.04 eV lower with no O–O or metal–metal bond. A wider search can still find lower ones. A sputtered or ALD film isn't made so, and its structure may differ.", "known_errors": "At 34 sites r²SCAN's search was repeated with twice the effort and another seed. Of their 60 forms, 49 kept their energy within 0.05 eV. Seven came out lower, by up to 0.4 eV (about 30% of r²SCAN's gap), and four higher, by up to 0.75. Forms in five compositions were relaxed again in cells eight times as large, in r²SCAN at the lower cutoff and with no new search. Some bare vacancies then gave their electrons to the band, and fell by 0.4 to 1.5 eV (30% of r²SCAN's gap or more), so the small cell can hold forms that a film wouldn't. They were all three neutral ones whose filled level lay within 0.3 eV of the conduction edge, three of 13 from there to 0.7, and seven of nine at +1 within 0.6, but none of 13 deeper forms. With electrons kept at the defect, 39 levels moved by 0.05 eV (root mean square; 4% of that gap), and 81 formation energies by 0.06, but 20 others, in which more than five atoms move over 0.5 Å, by 0.18 (15%). At the same structures, 16 r²SCAN levels differed in VASP by 0.04 eV, and 40 formation energies by 0.07 (root mean squares; 3 and 5% of the gap). From each method's conduction edge, 29 levels lay on average 0.57 eV higher in r²SCAN than in the RPA with G₀W₀'s edge, and 0.40 higher in HSE06 (19 and 14% of G₀W₀'s gap). DD-PBE0's and HISS's differed from the RPA's by 2 and 5% of it (root mean squares), though their gaps are 17% wider. Those tests were made before starts that rearrange the film were added at −1. With about twice the starts, that form's energy then stayed within 0.05 eV at 11 of 16 sites, fell at two, by up to 0.7 eV (about half of r²SCAN's gap), and rose at three, by up to 0.5. In cells eight times as large, 20 forms with two electrons trapped beside one H were relaxed again too. Five of the nine whose filled level lay over r²SCAN's conduction edge or within 0.3 eV of it gave them to the band, but none of 11 deeper ones. With their electrons kept, their levels moved by 0.05 eV (root mean square; 3% of r²SCAN's gap). ", "lab_check": "We found no measured thermodynamic level or formation energy of this defect in an amorphous film, so those and their trends with composition are unchecked. In crystalline ZnO, r²SCAN makes H on an O site a shallow donor, as is observed. Five of hydrogen's harmonic wavenumbers in crystalline ZnO and In₂O₃ were 5.3% from measured ones in r²SCAN (root mean square, with the stretches' anharmonicity taken out), which just misses our bar of 5%. This defect's two were 8% low and 5% high. HSE06's gap of amorphous InGaZnO₄ is 21% under measured ones, and DD-PBE0's and HISS's are 8 to 9% over.", "cell": {"atoms": "In18 Ga18 Zn36 O90", "side_Å": 12.73, "film's_density_g/cm³": 5.67}, "site": "cell 8, site 79 (Ga2Zn), an O that was chosen at random, apart from its cell's others", "that_O_in_the_perfect_film": {"its_metals_(and_how_many_O_each_has)": "Ga at 1.86 Å (4 O), Ga at 1.88 Å (4 O), Zn at 1.99 Å (4 O)", "Bader_charge_e": -1.32, "electron's_potential_energy_over_the_mean_at_O_eV": -0.26, "atoms_within_3.5_Å_xyz": "O 0.00 0.00 0.00; Ga 1.30 1.32 -0.13; Ga -0.47 -1.09 -1.46; Zn -1.00 -0.26 1.69; O 0.70 -0.29 -2.73; O 0.19 -2.75 -1.09; O 0.74 2.55 -1.35; O 2.91 0.64 -0.73; O 0.21 0.29 3.05; O -2.59 0.99 1.48; O -2.32 -1.28 -1.70; O -2.02 -1.87 1.59; Zn 2.40 -0.88 -1.94; O 1.90 2.25 1.36; Zn 1.48 -2.94 0.39"}, "cell's_gap_eV": {"r²SCAN": 1.32, "HSE06": 2.43, "DD-PBE0": 3.41, "HISS": 3.34, "HSE06, relaxed": 2.46}, "calculated_static_permittivity_in_the_correction": 11.5, "charges": [{"charge": "+1", "starting_structures": "24", "hydrogen_is": "H on metal", "hydrogen": [{"nearest_O_Å": 2.823, "its_metals": "Ga at 1.63 Å (3 O), Zn at 1.92 Å (3 O)", "Bader_charge_e": -0.45}], "from_the_chosen_site_Å": 0.64, "film's_change": {"furthest_move": "Zn by 1.22 Å", "move_over_0.5_Å": "2 Zn, 2 Ga and 2 O", "bonds_broken": "4 Zn–O", "bonds_made": "1 In–O, 1 Ga–O and 3 Zn–O"}, "atoms_within_3.5_Å_xyz": "H 0.00 0.00 0.00; Ga 1.05 1.13 -0.55; Zn -1.24 -0.42 1.40; O 1.70 2.06 0.90; O 0.29 2.17 -1.84; O -0.20 0.25 2.86; O 2.58 0.43 -1.31; O -2.79 0.73 0.89; Ga 0.79 1.82 2.50; O -2.23 -2.01 1.16; Zn 1.20 -3.09 -0.29; O -0.11 -2.82 -1.85; O 0.27 -3.06 1.44; Zn 2.02 -1.07 -2.51", "H's_wavenumbers_cm⁻¹": [1626, 723, 620], "formation_energy_eV": {"r²SCAN": 3.01, "HSE06": 3.14, "DD-PBE0": 3.59, "HISS": 3.78, "HSE06, relaxed": 3.17}, "of_which_the_images'_correction_in_r²SCAN_eV": 0.13, "to_add_for_a_free_energy_eV": {"note": "Those two gases can't be in equilibrium together. In H₂, water sets a far lower potential for O, which wasn't calculated."}}, {"charge": "0", "starting_structures": "9, of which 5 gave electrons to the conduction band and 1 trapped their charge elsewhere in the film", "hydrogen_is": "H on metal", "hydrogen": [{"nearest_O_Å": 2.377, "its_metals": "Ga at 1.66 Å (4 O), In at 2.17 Å (4 O)", "Bader_charge_e": -0.46}], "trapped_electrons": {"of_the_highest_filled_level": "Ga with 3 O has 37% (and gains 0.59 e), Zn with 3 O has 8% (and gains 0.10 e)", "closest_of_those_metals": "Ga–Zn at 3.62 Å, against 3.34 in the perfect film"}, "from_the_chosen_site_Å": 2.17, "film's_change": {"furthest_move": "Ga by 0.94 Å", "move_over_0.5_Å": "1 Ga, 6 O and 1 Zn", "bonds_broken": "3 Zn–O", "bonds_made": "2 In–O, 1 Ga–O and 2 Zn–O"}, "trapped_electrons'_Kohn–Sham_level_eV": {"r²SCAN": -0.51, "HSE06": -1.11, "DD-PBE0": -2.01, "HISS": -1.7, "HSE06, relaxed": -1.12}, "formation_energy_eV": {"r²SCAN": 4.96, "HSE06": 4.99, "DD-PBE0": 5.03, "HISS": 5.37, "HSE06, relaxed": 4.98}}, {"charge": "−1", "starting_structures": "61, of which 24 gave electrons to the conduction band, 4 went to another place or bonding and 4 trapped their charge elsewhere in the film", "hydrogen_is": "H on metal", "hydrogen": [{"nearest_O_Å": 2.365, "its_metals": "Ga at 1.66 Å (4 O), In at 2.15 Å (4 O)", "Bader_charge_e": -0.47}], "trapped_electrons": {"of_the_highest_filled_level": "Ga with 3 O has 22% (and gains 0.74 e), Zn with 3 O has 21% (and gains 0.49 e)", "closest_of_those_metals": "Ga–Zn at 2.58 Å, against 3.34 in the perfect film"}, "from_the_chosen_site_Å": 2.24, "film's_change": {"furthest_move": "O by 1.02 Å", "move_over_0.5_Å": "6 O and 2 Ga", "bonds_broken": "3 Zn–O", "bonds_made": "2 In–O, 1 Ga–O and 2 Zn–O"}, "atoms_within_3.5_Å_xyz": "H 0.00 0.00 0.00; Ga 0.49 -1.49 -0.55; In -2.05 -0.01 0.65; O -1.36 -1.93 0.04; O 2.12 -0.55 -1.22; O -1.51 2.00 0.91; Zn 2.05 1.40 -1.26; Zn -1.27 1.39 -2.14; O 2.03 2.08 0.57; O 0.45 2.12 -2.04; O 1.41 -2.78 0.47; O -2.90 0.51 -1.24; O 0.22 -2.23 -2.33; Ga 2.49 0.88 1.93; Zn 0.58 -0.28 3.21", "H's_wavenumbers_cm⁻¹": [1512, 1066, 457], "trapped_electrons'_Kohn–Sham_level_eV": {"r²SCAN": -0.84, "HSE06": -1.52, "DD-PBE0": -2.42, "HISS": -2.11, "HSE06, relaxed": -1.53}, "formation_energy_eV": {"r²SCAN": 4.71, "HSE06": 4.49, "DD-PBE0": 4.14, "HISS": 4.64, "HSE06, relaxed": 4.45}, "of_which_the_images'_correction_in_r²SCAN_eV": 0.09, "to_add_for_a_free_energy_eV": {"note": "Those two gases can't be in equilibrium together. In H₂, water sets a far lower potential for O, which wasn't calculated."}}], "level_(+1/−1)_from_the_conduction_edge_eV": {"r²SCAN": 0.85, "HSE06": 0.67, "DD-PBE0": 0.28, "HISS": 0.43, "HSE06, relaxed": 0.64}, "stable_charge_at_the_conduction_edge,_before_any_hop": {"r²SCAN": "+1", "HSE06": "+1", "DD-PBE0": "+1", "HISS": "+1", "HSE06, relaxed": "+1"}, "those_methods_agree_on_it": true, "formation_energy_of_this_site's_vacancy_with_no_H,_before_any_settling_elsewhere,_by_charge_eV": {"+2": {"r²SCAN": 3.99, "HSE06": 4.38, "DD-PBE0": 5.27, "HISS": 5.51, "HSE06, relaxed": 4.43}, "0": {"r²SCAN": 3.83, "HSE06": 3.69, "DD-PBE0": 3.74, "HISS": 4.01, "HSE06, relaxed": 3.69}}, "energy_of_filling_it_from_H₂,_for_each_H,_with_electrons_at_the_conduction_edge_eV": {"from charge 0 to +1": {"r²SCAN": -0.82, "HSE06": -0.55, "DD-PBE0": -0.15, "HISS": -0.23, "HSE06, relaxed": -0.52}, "from charge +2 to +1": {"r²SCAN": -0.98, "HSE06": -1.24, "DD-PBE0": -1.68, "HISS": -1.73, "HSE06, relaxed": -1.26}}, "notes": ["At charge +1, the film doesn't go back once the defect is undone, but in r²SCAN stays 0.17 eV over where it began.", "At charge 0, in r²SCAN, the highest filled level lies over the conduction edge or within 0.6 eV of it, so in a larger cell the band may take its electrons.", "At charge −1, a start whose charge was trapped further off, and so doesn't count as this defect's, lay 1.0 eV lower in the search.", "At charge −1, the film doesn't go back once the defect is undone, but in r²SCAN stays 0.06 eV over where it began."], "note_on_the_runs": "A run of rough relaxations has up to four, with the time of all and the steps of the longest.", "run_times": ["rough r²SCAN relaxations of a search, in our DFT code, 26 runs (162 atoms): 45 to 769 s each on 8 vCPUs (AMD EPYC).", "relaxations with a learned potential, and not DFT, 2 runs (162 atoms): 5 s each on one shared H100.", "rough r²SCAN relaxations of a search, in our DFT code, 29 runs (162 atoms): 98 to 3,108 s each on 4 vCPUs (AMD EPYC, Intel Xeon).", "r²SCAN relaxation and single point, in our DFT code, 6 runs (162 atoms): 249 to 606 s each on 8 vCPUs (AMD EPYC, Intel Xeon).", "single points in HSE06, DD-PBE0, HISS, with the search for lower states, in our DFT code, 2 runs (162 atoms): 41 s each on one H200.", "HSE06 relaxation and single point, in our DFT code, 2 runs (162 atoms): 23 to 27 s each on one H200.", "r²SCAN force constants by finite differences, in our DFT code, 3 runs (162 atoms): 139 to 339 s each on 8 vCPUs (AMD EPYC, Intel Xeon).", "single points in HSE06, DD-PBE0, HISS, with the search for lower states, in our DFT code, 2 runs (162 atoms): 1,314 to 4,302 s each on 16 vCPUs (AMD EPYC, Intel Xeon).", "HSE06 relaxation and single point, in our DFT code, 2 runs (162 atoms): 669 to 2,381 s each on 16 vCPUs (AMD EPYC, Intel Xeon).", "the molecule O₂ in each method, in our DFT code (2 atoms): 54 s on one H200.", "the molecule H₂ in each method, in our DFT code (2 atoms): 43 s on one H200.", "single points in r²SCAN, HSE06, DD-PBE0, HISS, with the search for lower states, in our DFT code (162 atoms): 154 s on one H200.", "single points in HSE06, with the search for lower states, in our DFT code (162 atoms): 38 s on one H200."]}